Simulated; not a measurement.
{"formula": "K3BSe3", "space_group": "C2/c", "property": "relaxed structure and formation energy", "method": {"name": "r²SCAN+rVV10", "program": "dft"}, "notes": ["A learned potential took the relaxation's first steps, and DFT finished it. No distortion of lower symmetry was looked for, except any that an order of spins or orbitals brings, so the crystal may be unstable against one.", "The hull is built from a list of measured and predicted phases of these elements, in the same method. Most of those were relaxed by a learned potential and then loosely by DFT, which in a few left the potential's cell as it was.", "A label such as K1 counts that element's sites, in the structure's order.", "The formation energy is relative to bcc K, α-rhombohedral B and trigonal Se.", "The gap in r²SCAN+rVV10 is typically 20 to 30% too narrow, by our tests."], "values": {"formation_energy_eV_per_atom": -1.07, "energy_above_hull_meV_per_atom": 12, "cohesive_energy_eV_per_atom": 3.52, "band_gap_eV": 2.53, "gap_is_direct": false, "least_direct_gap_eV": 2.61, "density_g_per_cm3": 2.91, "volume_Å3_per_atom": 29.8, "magnetic_order": "none", "dimensions_of_bonding": 3, "is_polar": false, "nearest_neighbours_Å": {"B–Se": 1.98, "K–Se": 3.19}, "neighbours": {"K1": "6 Se (2 at 3.19, 2 at 3.23 and 2 at 3.62 Å)", "K2": "6 Se at 3.20 to 3.55 Å", "B": "3 Se (2 at 1.98 and 1 at 2.00 Å)", "Se1": "1 B at 2.00 Å and 6 K (2 at 3.19, 2 at 3.20 and 2 at 3.44 Å)", "Se2": "1 B at 1.98 Å and 6 K at 3.22 to 3.62 Å"}, "shortest_distances_of_other_pairs_Å": {"K–B": 3.36, "K–K": 3.93}, "lowest_mixture_of_other_formulas": [{"formula": "K4B9Se9", "space_group": "Cm", "share_of_atoms": 0.349, "formation_energy_eV_per_atom": -0.659, "structure_is_from": "the Materials Project"}, {"formula": "K2Se2", "space_group": "P-62m", "share_of_atoms": 0.333, "formation_energy_eV_per_atom": -1.11, "structure_is_from": "the Materials Project"}, {"formula": "K5Se3", "space_group": "I4/m", "share_of_atoms": 0.318, "formation_energy_eV_per_atom": -1.258, "structure_is_from": "the Materials Project"}], "energy_above_that_mixture_meV_per_atom": -71}, "structure": {"cell": {"a": 13.111, "b": 7.369, "c": 9.595, "beta": 115.82}, "sites": [["K", "4c", 0.25, 0.25, 0], ["K", "8f", 0.0991, 0.21, 0.5014], ["B", "4e", 0, 0.5779, 0.25], ["Se", "4e", 0, 0.8491, 0.25], ["Se", "8f", 0.1273, 0.4454, 0.2381]], "relaxed_in": "r²SCAN+rVV10", "before_relaxation": {"source": "a calculated one from the Open Quantum Materials Database", "space_group": "C2/c", "cell": {"a": 13.563, "b": 7.56, "c": 9.895, "beta": 117.04}, "sites": [["K", "4c", 0.25, 0.25, 0], ["K", "8f", 0.0964, 0.2169, 0.5037], ["B", "4e", 0, 0.5781, 0.25], ["Se", "4e", 0, 0.844, 0.25], ["Se", "8f", 0.1254, 0.4477, 0.2443]]}}, "notes_on_the_results": {"notes": ["The crystal lies 12 meV per atom above another structure of this formula, one built by analogy with a form of K₃BS₃, in space group P2_1/c. That structure has a formation energy of −1.082 eV per atom and 28.4 Å³ per atom, and is listed with 28 atoms in its primitive cell. On its own mesh of k-points, that structure's gap is 2.6 eV in r²SCAN+rVV10.", "No moments survive from a start with parallel spins.", "The band gap is indirect, from a point near k = (0, 0.66, 0) to a point near k = (0.38, 0, 0.32). The least direct gap lies at a point near k = (0, 0.69, 0). Here k is in the reciprocal axes of the conventional cell."], "on_the_method": {"known_error": "On compounds with a large volume per atom in our tests, it missed measured formation enthalpies by 0.06 eV per atom and volumes by 1.7% on average. Its competing phases and elements may have used any of our builds. Put on one zero, their energies agreed within 0.13 meV per atom in nine of ten, but about one magnetic run in fifty ended in another state."}}, "run_times": {"relaxation_and_ground_state": ["The learned potential PET-MAD, first guess at the structure, which DFT may not use (14 atoms): 10 s on 4 vCPUs (AMD EPYC).", "r²SCAN+rVV10 single point (14 atoms, 3×3×3 k-mesh, spin-polarised): 26 s on 4 vCPUs (Intel Xeon).", "r²SCAN+rVV10 single point (14 atoms, 100 k-points): 5 s on 16 vCPUs (AMD EPYC).", "r²SCAN+rVV10 relaxation (14 atoms, 3×3×3 k-mesh, 5 steps): 7 s on 16 vCPUs (AMD EPYC).", "r²SCAN+rVV10 single point with band energies, 2 runs (14 atoms, 3×3×3 k-mesh): 5 s (bands at 26 k-points) and 12 s (bands at 63 k-points) on 16 vCPUs (AMD EPYC).", "r²SCAN+rVV10 single point with band energies (14 atoms, 3×3×3 k-mesh, bands at 11 k-points): 16 s on 4 vCPUs (Intel Xeon).", "Together these used 11 vCPU-minutes."]}}